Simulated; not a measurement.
{"formula": "CdAs", "space_group": "Pbca", "property": "spin–orbit splittings at the band edges", "method": {"name": "r²SCAN with spin–orbit coupling", "program": "dft", "known_error": "In our tests on 11 semiconductors with no atom heavier than tellurium, r²SCAN's split-off energies were typically 5% under the measured ones (in Carrier and Wei, arXiv:cond-mat/0403409), while its gaps are usually too narrow, and its spin splittings have had only one test against measurement (Sakano et al., arXiv:1205.3005)."}, "notes": ["The bands, and so the gap, were made self-consistent with spin–orbit coupling, with no atom moved.", "The crystal has an inversion, which with time reversal keeps every level twofold, so no band's spins are split.", "Coordinates of k are in the reciprocal axes of the conventional cell."], "caution": "The crystal's structure or ground state is in some doubt; see the notes after the results.", "structure": {"cell": {"a": 6.038, "b": 7.852, "c": 8.086}, "sites": [["Cd", "8c", 0.0456, 0.1301, 0.1383], ["As", "8c", 0.1331, 0.5648, 0.9047]], "relaxed_in": "r²SCAN", "starting_structure": "a calculated one from the Materials Project"}, "values": {"r²SCAN_gap_without_the_coupling_eV": 0.41, "r²SCAN_gap_with_the_coupling_eV": 0.4, "valence_top_at": "near k = (0.43, 0, 0)", "conduction_bottom_at": "near k = (0.27, 0.19, 0.11)", "valence_spin_splitting_meV": 0, "valence_spin_splitting_coefficient_α_eV_Å": 0, "conduction_spin_splitting_meV": 0, "conduction_spin_splitting_coefficient_α_eV_Å": 0}, "ground_state": {"method": "r²SCAN", "program": "dft", "energy_above_hull_meV_per_atom": 11, "magnetic_order": "none"}, "notes_on_the_results": {"notes": ["Without the coupling, neither edge is a threefold level that lies clear of the other bands, so no split-off energy is given.", "The remaining notes are on the crystal's structure and ground state.", "In r²SCAN, a gap as narrow as this crystal's is often half the real one, or less."]}, "run_times": {"this_property": ["r²SCAN+SOC single point with band energies (16 atoms, 48 k-points, with a search for the band edges over many further k-points): 30 s on 16 vCPUs (AMD EPYC)."]}}